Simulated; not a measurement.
{"formula": "MoOBr2", "space_group": "Immm", "property": "magnetic ground state among collinear orders", "method": {"name": "r²SCAN+U+rVV10 (U = 2.7 eV on Mo)", "program": "dft", "known_error": "On oxides and halides with a U in our tests, it told rightly whether a magnet has a net moment or is an antiferromagnet in 158 of 184, missed measured ordered moments by 0.3 μB on average, and gave an order to 10 of 11 that really have none. Its competing phases and elements may have used any of our builds. Put on one zero, their energies agreed within 0.13 meV per atom in nine of ten, but about one magnetic run in fifty ended in another state."}, "notes": ["The moments are spins alone, and a site's is that within a sphere whose radius is about 0.4 of its atom's shortest bond. That holds only a third to three quarters of a 4d or 5d ion's spin."], "caution": "Some of these results are doubtful; see the notes after them.", "values": {"magnetic_order": "antiferromagnetic", "kind_of_order_is_decided_in_this_method": true, "net_moment_μB_per_formula_unit": 0.0, "site_moments_μB": {"Mo": [1.1, -1.1], "O": [0.2, -0.2]}, "list_of_orders": [{"order": "spins opposed in all of the Mo–Mo pairs at 3.68 Å, none at 3.80 Å, all at 6.89 Å and none at 6.91 Å", "energy_meV_per_magnetic_atom": -19.5}, {"order": "spins opposed in all of the Mo–Mo pairs at 3.68 Å, none at 3.80 Å, none at 6.89 Å and all at 6.91 Å", "energy_meV_per_magnetic_atom": -18.7}, {"order": "the ground state's order (spins opposed in all of the Mo–Mo pairs at 3.68 Å, 1/3 at 3.80 Å, none at 6.89 Å and all at 6.91 Å)", "energy_meV_per_magnetic_atom": -17.6}, {"order": "spins opposed in all of the Mo–Mo pairs at 3.68 Å, 1/3 at 3.80 Å, all at 6.89 Å and none at 6.91 Å", "energy_meV_per_magnetic_atom": -15.6}, {"order": "parallel spins", "energy_meV_per_magnetic_atom": 0}]}, "structure": {"cell": {"a": 3.717, "b": 3.8, "c": 12.835}, "sites": [["Mo", "2a", 0, 0, 0], ["O", "2d", 0.5, 0, 0.5], ["Br", "4j", 0.5, 0, 0.1444]], "relaxed_in": "r²SCAN+U+rVV10 (U = 2.7 eV on Mo)", "starting_structure": "a calculated one from the Open Quantum Materials Database"}, "ground_state": {"method": "r²SCAN+U+rVV10", "program": "dft", "energy_above_hull_meV_per_atom": 63}, "notes_on_the_results": {"notes": ["By their coarse meshes of k-points, the list's energies can be several meV off.", "The crystal's relaxation began in space group C2/m with 8 atoms in the primitive cell, and ended within 0.03 Å of the higher symmetry of space group Immm.", "Spins are opposed in all of the Mo–Mo pairs at 3.72 Å and in none at 3.80 Å. The spins form alternating (101) layers, 3.6 Å apart. The pairs that O bridges at over 140° are Mo–O–Mo at 3.80 Å (180°), all parallel.", "This is the lowest state found from 27 collinear starts. The list's distances and energies, per Mo, are from rougher runs with fewer k-points, on one structure close to the final one. With the two compared states relaxed and with the full k-points, this state lies 11.5 meV per Mo below parallel spins. The order that is lowest in the list has no final run to set against this one, so the pattern of the opposed spins is in doubt. The list leaves out further states, from −0.6 up.", "The electrons with a U may settle in several states, and this is the lowest that a search found in this cell.", "A U works against bonds between atoms of Mo or W, and favours moments in their place. In our tests the U stretched the Mo–Mo pairs of four halides 0.6 to 0.7 Å beyond their measured lengths, which r²SCAN alone missed by 0.2 to 0.3. It stretched two other crystals' by 0.2, and left several as they were. In this crystal, atoms of Mo or W have moments, and their polyhedra share edges or faces. Not all such neighbours really bond. But if these do, their moments, their couplings and the gap may be false, and a form with shorter bonds may be more stable. An oxide may also seem much more stable than it is: of 36 with such moments, the U lowered the energy above the hull in 28, and by over 100 meV per atom in 11.", "The crystal comes out as a metal with its U, which suits insulators: a U favours moments, and an order of charges or orbitals that would open a gap can be missed."]}}